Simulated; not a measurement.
{"formula": "Ba2BiV3O11", "space_group": "P2_1/c", "property": "band gap under pressure", "method": {"name": "r²SCAN, from cells of slightly less and more volume with the shape and atoms relaxed, at 0 K", "program": "dft", "known_error": "In our tests of r²SCAN on nine mostly stiff crystals without moments, the gap's dE/d ln V was on average 1.0 eV from the measured one and its dE/dP 7 meV per GPa, though a soft crystal's error per GPa can be many times that."}, "notes": ["The slopes leave out spin–orbit coupling, which can change them.", "The remaining notes are on the crystal's structure and ground state.", "With spin–orbit coupling a gap in r²SCAN is usually too narrow, so it needn't be nearer the real one than the gap without."], "caution": "Some of these results are doubtful; see the notes after them.", "structure": {"cell": {"a": 12.347, "b": 7.745, "c": 11.315, "beta": 103.21}, "sites": [["Ba", "4e", 0.0544, 0.2491, 0.39], ["Ba", "4e", 0.2692, 0.729, 0.9432], ["Bi", "4e", 0.4975, 0.5014, 0.7311], ["V", "4e", 0.1818, 0.0197, 0.1749], ["V", "4e", 0.1863, 0.0195, 0.6699], ["V", "4e", 0.4018, 0.2454, 0.4759], ["O", "4e", 0.1058, 0.556, 0.7683], ["O", "4e", 0.1117, 0.5607, 0.0396], ["O", "4e", 0.1242, 0.555, 0.5366], ["O", "4e", 0.1312, 0.5577, 0.2802], ["O", "4e", 0.1671, 0.2498, 0.6679], ["O", "4e", 0.2824, 0.1375, 0.4465], ["O", "4e", 0.3134, 0.5596, 0.723], ["O", "4e", 0.3193, 0.5535, 0.187], ["O", "4e", 0.378, 0.0422, 0.9743], ["O", "4e", 0.481, 0.2037, 0.3667], ["O", "4e", 0.4861, 0.1957, 0.6205]], "relaxed_in": "r²SCAN", "starting_structure": "a calculated one from the Materials Project"}, "values": {"gap_slope_with_pressure_meV_per_GPa": 2.9, "gap_slope_with_log_volume_eV": -0.18, "least_direct_gap_slope_with_log_volume_eV": -0.38, "hydrostatic_bulk_modulus_GPa": 60.9}, "ground_state": {"method": "r²SCAN", "program": "dft", "energy_above_hull_meV_per_atom": 0, "band_gap_eV": 3.51, "band_gap_with_spin_orbit_eV": 3.38, "magnetic_order": "none"}, "notes_on_the_results": {"notes": ["With 2% less and more volume (steps of 0.02 in ln V), and the shape and atoms relaxed, the pressure changes by +1.29 and −1.14 GPa, which is a bulk modulus of 60.9 GPa. Each 1% of volume changes a by 0.31%, b by 0.18% and c by 0.52%, and the angles too.", "The r²SCAN gap changes by +3 meV when squeezed and by −4 meV when stretched, so dE/d ln V is −0.18 eV and dE/dP is 2.9 meV per GPa.", "The least direct gap changes by +7 meV when squeezed and by −8 meV when stretched, so its dE/d ln V is −0.38 eV and its dE/dP is 6.3 meV per GPa.", "A slope of under 1 eV in the volume is within the method's error, so even its sign is unsure.", "The remaining notes are on the crystal's structure and ground state.", "Another structure of this formula, a measured one (COD 2002620) in space group P2_1/c too but with its atoms arranged differently, lies 14 meV per atom above the crystal.", "The ground state's band edges weren't searched for again with spin–orbit coupling, so its gap with that may be too wide.", "Without spin–orbit coupling, a wide gap in r²SCAN of an oxide of Bi is typically within about 10% of the measured edge of absorption."]}, "run_times": {"this_property": ["r²SCAN relaxation in a fixed cell, 7 runs (68 atoms, 36 k-points): from 53 s (5 steps) to 2.3 min (8 steps) on 16 vCPUs (AMD EPYC), summing to 10 min.", "r²SCAN single point with band energies, 3 runs (68 atoms, 12 k-points, bands at 43 k-points): 48 to 62 s each on 16 vCPUs, summing to 2.9 min.", "Together these used 3.5 vCPU-hours."]}}